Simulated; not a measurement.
{"material": "amorphous Ge₂₄Se₅₀Te₂₆", "nominal_atomic_percent": {"Ge": 24.0, "Se": 50.0, "Te": 26.0}, "how_its_cells_were_made": "A learned potential (a NEP) cooled 6 melts of about 100 atoms (starting temperature 1200 K) at 0.7 K/ps, under 0.3 GPa, and another, PET-MAD, annealed them. VASP, in r²SCAN+rVV10 without spin, then relaxed each glass's atoms and volume at 0 K. The melts were cooled under a load, which was chosen to bring six trial glasses near their measured densities. So fast a quench leaves more disorder than a real glass has, and the composition may really crystallise or unmix.", "cell": "Number 4 of 6. One cell's values scatter about the glass's.", "atoms_in_the_cell": {"Ge": 24, "Se": 50, "Te": 26}, "structure": {"method": "A learned potential's quench, last relaxed in r²SCAN+rVV10 by our DFT code.", "cubic_cell_side_angstrom": 14.881, "positions_angstrom": {"Ge": [[1.58, 0.05, 9.48], [12.56, 10.24, 9.36], [3.42, 2.12, 5.79], [6.85, 2.13, 12.39], [10.51, 2.49, 7.65], [9.56, 14.68, 5.5], [10.73, 5.09, 1.45], [8.93, 4.39, 10.48], [10.32, 11.82, 11.84], [12.23, 13.37, 13.77], [10.18, 2.91, 13.46], [6.83, 8.76, 4.43], [7.84, 6.32, 3.02], [1.69, 5.12, 6.0], [0.79, 12.12, 1.16], [13.83, 0.39, 0.89], [5.26, 14.82, 14.67], [6.78, 7.3, 10.18], [2.72, 14.76, 2.61], [13.58, 3.87, 14.15], [11.09, 11.42, 6.27], [7.43, 11.91, 5.61], [9.43, 3.54, 4.43], [6.99, 10.33, 11.99]], "Se": [[8.88, 6.5, 9.39], [3.96, 4.45, 6.16], [6.76, 9.63, 9.7], [11.54, 14.63, 0.79], [8.95, 11.27, 7.32], [12.52, 8.12, 8.26], [1.4, 7.37, 5.24], [14.58, 13.87, 13.94], [6.62, 13.1, 0.67], [11.86, 9.49, 5.19], [14.18, 10.34, 11.1], [1.3, 10.76, 13.98], [7.4, 4.02, 3.31], [5.82, 7.49, 2.69], [10.36, 10.11, 10.24], [14.61, 1.24, 10.42], [8.61, 7.31, 5.03], [6.46, 1.65, 0.9], [5.25, 0.36, 12.32], [8.12, 8.67, 13.22], [11.09, 13.1, 4.61], [2.05, 13.3, 11.18], [9.5, 5.03, 12.68], [8.06, 12.45, 12.03], [7.58, 10.79, 3.54], [4.7, 0.85, 7.31], [1.02, 13.9, 7.47], [8.92, 3.95, 6.68], [8.93, 1.04, 12.77], [9.14, 6.8, 1.1], [10.17, 1.37, 3.86], [11.6, 13.8, 11.52], [5.5, 9.03, 6.4], [11.24, 4.96, 3.77], [7.28, 14.18, 5.03], [12.58, 2.58, 6.52], [3.61, 13.0, 3.9], [12.57, 5.87, 0.15], [9.81, 0.23, 7.81], [6.88, 3.18, 10.26], [12.38, 2.37, 12.78], [10.89, 3.23, 9.84], [12.73, 12.09, 7.89], [1.11, 1.69, 6.02], [2.9, 14.57, 0.22], [10.05, 2.92, 0.92], [14.51, 2.64, 1.07], [11.29, 11.21, 13.98], [5.26, 11.37, 6.45], [5.12, 6.11, 8.93]], "Te": [[12.98, 8.45, 12.37], [6.17, 7.01, 12.69], [6.13, 3.72, 14.31], [4.18, 1.86, 3.34], [1.98, 7.94, 10.85], [14.3, 10.53, 4.51], [2.45, 8.42, 8.25], [13.15, 6.65, 10.34], [5.2, 11.0, 0.62], [0.52, 3.56, 4.3], [3.53, 1.81, 9.35], [3.18, 7.35, 14.72], [13.45, 10.68, 1.88], [2.3, 10.87, 3.24], [0.87, 8.8, 0.65], [3.7, 5.63, 10.94], [0.1, 14.51, 3.11], [0.54, 4.82, 8.32], [2.33, 5.34, 1.61], [1.53, 11.26, 7.97], [0.33, 6.56, 3.0], [0.54, 4.75, 12.52], [3.59, 12.0, 9.64], [1.28, 2.12, 12.25], [13.04, 5.05, 7.04], [4.57, 10.77, 12.86]]}}, "density": {"method": "The volume that VASP's r²SCAN+rVV10 gave after the learned potential's quench.", "known_error": "It was about 4% under the measured density in 32 chalcogenide glasses and films.", "g_per_cm3": 4.54}, "thermal_conductivity": {"method": "Calculated by the harmonic theory of Allen and Feldman, in r²SCAN+rVV10 without spin, by our plane-wave PAW DFT code. That relaxed the cell's atoms again at its volume, to 0.003 eV/Å, and found its force constants by perturbation theory, at 300 eV and Γ. They were interpolated to 4×4×4 wavevectors. The long-ranged forces of the Born charges are left out in this cell, where the filled and empty levels at that k-point, which may be a defect's, lie within 0.5 eV, and the levels there are smeared by 0.05 eV. A mode's diffusivity sums its couplings to the others by the heat flux, and we gave that sum's delta function a Gaussian's standard deviation of 0.34 meV, which is four spacings of the lower half of the modes. The modes have Bose–Einstein statistics, and the structure is frozen at every temperature. Anharmonicity, the long free paths of sound waves, any electrons' heat and a film's interfaces are left out.", "known_error": "It usually reads low, and it failed its check on changes. For about 35 chalcogenide glasses and films at room temperature, it gave a median of about 0.75 of the measured value, and 0.6 to 1.15 for eight in ten. Most bulk selenides read about 0.7, as did Ge₂Sb₂Te₅, the best-measured film, while one laboratory's films and two Te-rich glasses mostly read high. It followed the changes among bulk Ge–Ga–Se glasses, but among like tellurides it did worse than assuming none. Other temperatures are unchecked, and many such glasses soften or crystallise below 600 K.", "at_300_k_w_per_m_k": 0.12, "along_x_y_and_z_at_300_k_w_per_m_k": [0.0914, 0.143, 0.127], "by_temperature_w_per_m_k": {"100 K": 0.11, "150 K": 0.116, "200 K": 0.118, "250 K": 0.12, "300 K": 0.12, "400 K": 0.121, "500 K": 0.122, "600 K": 0.122}}, "run_times": ["r²SCAN+rVV10 relaxation, perturbation theory and Allen–Feldman sums in our DFT code (100 atoms): 3,171 s on 16 vCPUs (AMD EPYC)."]}